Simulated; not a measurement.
{"fragment": "CH", "formula": "CH", "covered_by": "I*, 6 in the cell, or 6.0 a nm²", "face": "Rh(111)", "about": "Part of a network of reactions for the thermal atomic layer deposition of Rh on itself. The slab was cut from the crystal at rev-vdW-DF2's lattice (a = 3.811 Å), and is 6.6 Å thick, with its lowest 50% of atoms held. In rev-vdW-DF2's tests of this slab with Cl, CO and an adatom, a finer k-mesh than the energies' moved an energy of adsorption by up to 0.01 eV (0.6%), a wider cell (where the site was the same) by 0.04 eV (2.1%), and more held layers by 0.06 eV (3.0%), where the percentages are of those energies' mean size. The clean slab has no moment in rev-vdW-DF2, but r²SCAN+rVV10 has a magnetic state that is 3 meV an atom lower, which isn't used.", "method": "Plane-wave PAW DFT in our DFT code. rev-vdW-DF2 made the structures and vibrations, from starts that learned potentials proposed, and r²SCAN+rVV10, optB88-vdW and RPBE are single points on those structures. optB88-vdW is close kin to rev-vdW-DF2, so their agreement shows little. RPBE has no dispersion, so it binds large fragments too weakly, to the slab and to each other. A star marks what is adsorbed. Energies are electronic, with no zero-point energy unless they say so. PET-MAD ran with D3 dispersion. The slab is Rh64, with its lowest 32 atoms held, in a cell of 1.01 nm² by 22.5 Å, with a dipole correction. Its k-mesh is 2×2 shifted for structures and 3×3 shifted for energies, which are extrapolated from a Gaussian smearing of 0.2 eV. Each energy had a search for lower electronic states. rev-vdW-DF2's also tested for a magnet, and the other methods have spin only where it found one. In a bond or a structure the slab's atoms are marked (s) and the layer's (l), and z is from the slab's highest atom under the layer alone. Atoms count as bonded within 1.22 times the sum of their covalent radii plus 0.1 Å, and hollows of different stacking aren't told apart. Wavenumbers are with the slab held still, so by the reduced mass the stretch of a bond to one of its atoms is too low, by up to about half where that atom is much the lighter. The layer is held still too, so the stretch of a heavy atom's bond to one of its light atoms can be several times too low. The layer's copies are spectators, and whatever the equation names is added to them. Every structure has that same count, which stay whole on the slab but are arranged anew, and its energy is taken against the layer alone, as its own search arranged it, which needn't be the lowest way. What is added can squeeze the spectators into the rest of a small cell, which can cost more than on a wide face at this coverage. Only a metal atom that is added, bare or in a complex, may bond to spectators, and not if one of its ligands is their like. Any other bond to one counts as another species, and so as another step. Whether such a layer would form, or last at a process's temperature, isn't tested here.", "the_layer_alone_in_rev-vdW-DF2": {"copies_by_their_bonds": {"I to 3 Rh": 4, "I to 1 Rh": 1, "I to 2 Rh": 1}}, "known_errors": ["Against 9 binding energies of H, O and small molecules on Ru, Rh and Ir, derived from measurements, the mean absolute error was 0.33 eV (29% of the mean size) in rev-vdW-DF2, 0.49 (43%) in r²SCAN+rVV10, 0.33 (29%) in optB88-vdW and 0.29 (25%) in RPBE. In rev-vdW-DF2, all of them were too strong. RPBE's error is mostly that of NH₃ and two alkanes, which it binds too weakly or not at all. In rev-vdW-DF2, 7 differences between them of over 0.2 eV (0.61 on average) were 25% off, and 100% had the right sign. So rev-vdW-DF2 missed our pass mark (0.2 eV and 25%, with differences under 50% off and 85% right in sign). Trends between faces are barely tested. No measured case had a halogen, a precursor or a large ligand, or was on Mo or a compound.", "That check is of clean faces. Among spectators only two values were checked, water's binding among O on Ru and CO's barrier to burning among O on Rh (with 0.44 of a layer, against the measured 0.5), and the mean absolute error was 0.18 eV (20% of the mean size) in rev-vdW-DF2, 0.33 (37%) in r²SCAN+rVV10, 0.18 (21%) in optB88-vdW and 0.27 (30%) in RPBE. These are too few for a pass.", "A lower arrangement may exist. A fragment that is no step's reactant has seldom had such a start.", "Of 161 random states and tops on covered faces, a search twice as long from another seed found one lower by over 0.1 eV for 29 (18%), by 1.12 eV at most, and only a higher one for 25. It found one for 1 of the 2 that had none.", "In 14 random cases with no spin in the narrower cells, VASP's r²SCAN+rVV10 gave the saddles' heights over their two ends within 0.008 eV of this program's on average (1.0% of their mean size), and 0.04 eV at worst."], "search": "The learned potential PET-MAD relaxed 56 starts, and then 32 changes to the lowest. Some were set aside, as it bonded to a spectator (6 starts). Another learned potential relaxed the lowest again. DFT relaxed 4 of the proposed structures.", "reaction": "CH4(g) → CH* + 1.5 H2(g)", "its_energy_eV": {"covered": {"rev-vdW-DF2": 1.11, "r²SCAN+rVV10": 1.16, "optB88-vdW": 1.15, "RPBE": 1.62, "range": "0.51 eV, 40% of their mean size (0.05 eV without RPBE)", "signs": "agree"}, "clean": {"rev-vdW-DF2": 0.59, "r²SCAN+rVV10": 0.6, "optB88-vdW": 0.66, "RPBE": 1.02}}, "rise_from_the_clean_face_eV": {"rev-vdW-DF2": 0.51, "r²SCAN+rVV10": 0.56, "optB88-vdW": 0.5, "RPBE": 0.6, "range": "0.10 eV, 18% of their mean size (0.06 eV without RPBE)", "signs": "agree"}, "in_rev-vdW-DF2": {"bonded": "C to 3 Rh", "bonded_on_the_clean_face": "C to 3 Rh", "bonds_to_the_slab_Å": {"C1–Rh(s)": [1.94, 1.96, 1.99]}, "own_bonds_Å": {"C1–H2": 1.1}, "bader_charge_e": -0.26, "bader_charges_e": {"C1": -0.34, "H2": 0.08}, "work_function_eV": {"the_layer_alone": 4.68, "with_it": 4.66}, "wavenumbers_cm-1": "444 474 614 754 831 2960", "to_the_nearest_spectators_Å": ["C1–I(l) 3.32", "C1–I(l) 3.51", "C1–I(l) 3.71"], "structure_Å": "C1 0.00 0.00 1.17; H2 -0.05 0.01 2.27; Rh(s) -1.28 -0.78 -0.05; Rh(s) 0.11 1.58 0.03; Rh(s) 1.47 -0.79 0.10; I(l) 2.03 -2.38 2.29; I(l) 0.03 3.38 2.11; I(l) 3.10 1.46 2.62"}, "run_times": ["a search for a fragment's layers with the learned potential PET-MAD (74 atoms): 710 s on 16 vCPUs (AMD EPYC).", "anneals by molecular dynamics, and relaxations with a learned potential, and not DFT (70 atoms): 115 s on one shared H100.", "relaxations with a learned potential, and not DFT, 2 runs (70 to 72 atoms): 1 s each on one shared H100.", "rev-vdW-DF2 relaxation of a slab in our DFT code, 9 runs (70 to 72 atoms): 47 to 185 s each on 16 vCPUs (AMD EPYC, Intel Xeon).", "rev-vdW-DF2 single point on a slab in our DFT code, with a search for lower electronic states, 3 runs (70 to 72 atoms): 24 to 806 s each on 16 vCPUs (AMD EPYC, Intel Xeon).", "a search for a fragment's poses with the learned potential PET-MAD (66 atoms): 58 s on 16 vCPUs (AMD EPYC).", "a search for a fragment's poses among spectators with the learned potential PET-MAD (72 atoms): 180 s on 16 vCPUs (AMD EPYC).", "r²SCAN+rVV10 single point on a slab in our DFT code, with a search for lower electronic states, 2 runs (70 to 72 atoms): 101 to 129 s each on 16 vCPUs (AMD EPYC).", "optB88-vdW single point on a slab in our DFT code, with a search for lower electronic states, 2 runs (70 to 72 atoms): 30 to 88 s each on 16 vCPUs (AMD EPYC, Intel Xeon).", "RPBE single point on a slab in our DFT code, with a search for lower electronic states, 2 runs (70 to 72 atoms): 32 to 43 s each on 16 vCPUs (AMD EPYC).", "rev-vdW-DF2 force constants of an adsorbate by finite differences in our DFT code (72 atoms): 190 s on 16 vCPUs (AMD EPYC)."]}